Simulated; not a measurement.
{"formula": "Au8Sn", "space_group": "Immm", "property": "electric field gradients and quadrupole couplings", "method": {"name": "r²SCAN", "program": "dft", "known_error": "These runs use's own PAW data, which differ from the ground state's."}, "notes": ["The gradients are for atoms at rest. Vzz is the tensor's principal value of largest size. A coupling is the size of eQVzz/h, for the isotope's tabulated quadrupole moment Q (Stone, IAEA, INDC(NDS)-0833, 2021). A site's number counts its element's sites in the structure's order.", "Spin–orbit coupling is left out, which can move the gradients at and beside Au and Sn. In our tests it moved some heavy elements' by next to nothing, and Bi's in Bi₂Se₃ by over half."], "caution": "Some of these results are doubtful; see the notes after them.", "structure": {"cell": {"a": 4.193, "b": 8.789, "c": 8.847}, "sites": [["Au", "4g", 0, 0.3347, 0], ["Au", "4i", 0, 0, 0.335], ["Au", "8l", 0, 0.3318, 0.3319], ["Sn", "2a", 0, 0, 0]], "relaxed_in": "r²SCAN", "starting_structure": "a calculated one from the Alexandria database"}, "values": {"sites": {"Au1": {"Vzz_1e21_V_per_m2": 4.17, "asymmetry": 0.3, "Vzz_axis": "along b (along its bonds to Au and Sn)", "isotope": "197Au", "quadrupole_coupling_size_MHz": 55.1, "highest_NQR_line_MHz": 28.0}, "Au2": {"Vzz_1e21_V_per_m2": 4.67, "asymmetry": 0.12, "Vzz_axis": "along c (along its bonds to Au and Sn)", "isotope": "197Au", "quadrupole_coupling_size_MHz": 61.8, "highest_NQR_line_MHz": 31.0}, "Au3": {"Vzz_1e21_V_per_m2": -5.06, "asymmetry": 0.1, "Vzz_axis": "at 41° to its shortest bond (to Au)", "isotope": "197Au", "quadrupole_coupling_size_MHz": 66.9, "highest_NQR_line_MHz": 33.5}, "Sn": {"Vzz_1e21_V_per_m2": -0.84, "asymmetry": 0.55}}}, "ground_state": {"method": "r²SCAN", "program": "dft", "energy_above_hull_meV_per_atom": 41, "magnetic_order": "none"}, "notes_on_the_results": {"notes": ["At Au1, a coarser mesh of k-points changes the gradient by 7%.", "At Au2, a coarser mesh of k-points changes the gradient by 5%.", "At Au3, a coarser mesh of k-points changes the gradient by 6%.", "By Löwdin's projections in the DFT code, Au1's d orbitals hold 9.76 electrons, and dxy + dx²−y² − (dxz + dyz)/2 − dz² is +0.03, with z along the axis of Vzz; Au2's d orbitals hold 9.77 electrons, and dxy + dx²−y² − (dxz + dyz)/2 − dz² is +0.02, with z along the axis of Vzz; Au3's d orbitals hold 9.75 electrons, and dxy + dx²−y² − (dxz + dyz)/2 − dz² is −0.02, with z along the axis of Vzz. These counts move charge from anions to cations, so they compare only between sites with like neighbours, and to about 0.03 electron. A positive imbalance makes Vzz more positive, but uneven p orbitals, which aren't counted, often outweigh it.", "The gradient at Au1, Au2 and Au3 is less sure than the known error says. Those of linear gold(I) were 11 to 38% too small, and those of square-planar gold(III) up to 1.9 mm/s off, most of all where the measured one is near zero.", "At Sn, a coarser mesh of k-points may change the gradient by up to a quarter, or by 0.04 × 10²¹ V/m² where it is small.", "The remaining notes are on the crystal's structure and ground state.", "The crystal's structure is within 0.1 Å of space group I4/mmm."]}, "run_times": {"this_property": ["r²SCAN single point with electric field gradients (9 atoms, 2,560 k-points): 1.8 min on 16 vCPUs (Intel Xeon).", "r²SCAN single point with electric field gradients on a coarser k-mesh as a check (9 atoms, 1,215 k-points): 77 s on 4 vCPUs (Intel Xeon).", "r²SCAN single point (9 atoms, 576 k-points): 34 s on 4 vCPUs (AMD EPYC).", "Together these used 36 vCPU-minutes."]}}